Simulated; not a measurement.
{"formula": "RuMo2Se4", "space_group": "P-1", "property": "point defect", "of": {"defect": "O on Se's site", "site": ["Se", "2i", 0.2769, 0.7873, 0.7835]}, "method": {"name": "r²SCAN supercell at one k-point, searched from several starting structures in PBEsol, corrected for its size, and set against HSE06's band edges", "program": "VASP 6.6.1, with our DFT code for the band edges and the permittivity, and pydefect 0.10.1 for the correction"}, "notes": ["O₂ is taken as no richer than at 1000 K and 1 bar, and all else is at 0 K.", "An electron that might trap itself beside it wasn't sought. Only the nearest neighbours are listed, so longer bonds may be left out."], "structure": {"cell": {"a": 6.705, "b": 6.709, "c": 6.814, "alpha": 92.14, "beta": 94.38, "gamma": 94.02}, "sites": [["Ru", "2i", 0.0504, 0.4108, 0.238], ["Mo", "2i", 0.0845, 0.7625, 0.448], ["Mo", "2i", 0.2633, 0.4589, 0.5906], ["Se", "2i", 0.1222, 0.285, 0.8825], ["Se", "2i", 0.2304, 0.1311, 0.3809], ["Se", "2i", 0.2769, 0.7873, 0.7835], ["Se", "2i", 0.3705, 0.6265, 0.2716]], "relaxed_in": "r²SCAN", "starting_structure": "a calculated one from the Materials Project"}, "values": {"host_band_gap_eV": 0.91, "stable_charges": [0], "transition_levels": [], "formation_energy_with_fermi_level_at_valence_band_top_eV": {"0": 1.06}, "formation_energy_with_fermi_level_in_mid_gap_eV": 1.06, "growth_for_these_energies": {"favours_the_defect": "most", "chemical_potentials_from_elements_at_0_K_eV": {"O": -2.77, "Se": -0.79}, "in_equilibrium_with": ["elemental Ru", "solid MoO₂ from the Materials Project"]}}, "ground_state": {"method": "r²SCAN", "program": "our DFT code", "energy_above_hull_meV_per_atom": 0, "magnetic_order": "none"}, "notes_on_the_results": {"notes": ["Charges from +2 to −2 were calculated, in a supercell of 56 atoms whose images lie 10.9 Å apart. There, at one mean-value k-point, away from Γ, VASP relaxed 17 defect structures with PBEsol, and then, with r²SCAN, the best at each charge that the defect held. A relaxation stops, often at its first step in the second functional, once it is predicted to gain under 4 meV more in the first or 8 meV in the second, and that gain is counted. One that runs out of steps may have up to 50 meV left. The size correction (after Kumagai and Oba) uses a static permittivity of 13.6 to 18.0 by axis. Of three sites it is on the one that is lowest at a charge of 0, by 0.42 and 0.51 eV in PBEsol. Its other charges were started only there, and on another site its levels may differ. Of the four sites that Se has, only three were calculated.", "Aligned by the mean electrostatic potential, HSE06's valence-band top lies 0.16 eV below r²SCAN's, and its conduction-band bottom 0.16 eV above r²SCAN's, whose gap is 0.59 eV with the supercell's settings. Unless it is said below, a deep level stays put while those edges move, so its depth changes by that edge's shift.", "The defect is neutral at every Fermi level, with no level in the gap.", "At a charge of 0, it has 2 Mo at 2.05 Å and 1 Ru at 2.08 Å, where Se had 1 Ru at 2.48 Å and 2 Mo at 2.52 Å, and lies 0.6 Å off the site.", "The remaining notes are on the crystal's structure and ground state.", "At its size, the gap in r²SCAN is typically 20 to 40% too narrow, by our tests, and can be under half the real one."], "on_the_method": {"known_error": "This sort of defect wasn't checked systematically, but donors' levels deeper than 0.1 eV were 0.4 eV from measured ones on average, and anion vacancies' 0.6 eV; formation energies were 0.5 eV off for Schottky and Frenkel pairs, nearly all in halides, and a like calculation of neutral oxygen vacancies was 0.8 eV off."}}, "run_times": {"this_property": ["Our DFT code, r²SCAN single point (14 atoms, 36 k-points): 13 s on 4 vCPUs (AMD EPYC).", "Our DFT code, HSE06 single point with band energies (14 atoms, 48 k-points, bands at 1 k-point): 6.0 min on 16 vCPUs (AMD EPYC).", "Our DFT code, HSE06 single point (14 atoms, 48 k-points): 3.4 min on 16 vCPUs (Intel Xeon).", "Our DFT code, r²SCAN single point with band energies (14 atoms, 72 k-points, bands at 4 k-points): 12 s on 16 vCPUs (Intel Xeon).", "Our DFT code, r²SCAN DFPT Γ-point phonons, permittivity and Born charges with their ground state (14 atoms, 128 k-points, further k-points of its own for the field's response): 6.6 min on 16 vCPUs (AMD EPYC).", "pydefect, finite-size charge corrections, 12 runs: 2 to 3 s each on 4 vCPUs (AMD EPYC), summing to 33 s.", "Its runs, timed or not, include those on the perfect crystal, and any on an element, but not those behind its hull of competing phases."]}}